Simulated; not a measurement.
{"formula": "C18H16Cl2N4O2S2", "space_group": "P-1", "property": "band gap", "method": {"name": "HSE06, without phonons or spin–orbit coupling, but for the values that name the coupling", "program": "dft", "known_error": ""}, "notes": ["Coordinates of k are in the reciprocal axes of the conventional cell."], "structure": {"cell": {"a": 5.954, "b": 8.637, "c": 8.967, "alpha": 89.29, "beta": 92.21, "gamma": 94.24}, "sites": [["C", "2i", 0.0138, 0.3044, 0.1186], ["C", "2i", 0.0455, 0.9322, 0.5452], ["C", "2i", 0.0515, 0.8015, 0.9924], ["C", "2i", 0.0565, 0.4804, 0.7155], ["C", "2i", 0.1414, 0.6008, 0.8239], ["C", "2i", 0.1969, 0.2955, 0.5367], ["C", "2i", 0.274, 0.811, 0.0468], ["C", "2i", 0.3645, 0.6133, 0.8791], ["C", "2i", 0.4303, 0.7176, 0.9915], ["H", "2i", 0.033, 0.0767, 0.3468], ["H", "2i", 0.0678, 0.1243, 0.9628], ["H", "2i", 0.1269, 0.7429, 0.4095], ["H", "2i", 0.1851, 0.3132, 0.1646], ["H", "2i", 0.2277, 0.9517, 0.562], ["H", "2i", 0.3655, 0.4916, 0.6173], ["H", "2i", 0.3991, 0.2749, 0.9619], ["H", "2i", 0.4873, 0.5391, 0.8383], ["O", "2i", 0.1421, 0.5696, 0.2908], ["N", "2i", -0.0014, 0.2133, 0.533], ["N", "2i", 0.2173, 0.4254, 0.6268], ["S", "2i", 0.4211, 0.2519, 0.4416], ["Cl", "2i", 0.3584, 0.9412, 0.1866]], "relaxed_in": "r²SCAN+rVV10", "starting_structure": "a measured one from the Crystallography Open Database"}, "values": {"band_gap_eV": 3.39, "gap_type": "indirect", "valence_top_at": "Γ", "conduction_bottom_at": "zone-boundary point k = (−0.5, 0.5, 0.5)", "least_direct_gap_eV": 3.45, "least_direct_gap_at": "zone-boundary point k = (−0.5, 0.5, 0.5)", "band_gap_with_spin_orbit_eV": 3.39}, "ground_state": {"method": "r²SCAN+rVV10", "program": "dft", "energy_above_hull_meV_per_atom": 242, "band_gap_eV": 2.55, "magnetic_order": "none"}, "notes_on_the_results": {"notes": ["Spin–orbit coupling doesn't change the gap in r²SCAN on this structure, and so is taken not to change HSE06's.", "The remaining notes are on the crystal's structure and ground state.", "Its volume ends 6% smaller than in the measured structure from which it began. The calculation leaves out thermal and zero-point expansion."]}, "run_times": {"this_property": ["HSE06 single point with band energies (44 atoms, 24 k-points, bands at 6 k-points): 25 s on 32 vCPUs (AMD EPYC).", "r²SCAN single point, 2 runs (44 atoms): 13 s (90 k-points) and 16 s (24 k-points) on 16 vCPUs.", "r²SCAN single point with band energies, 3 runs (44 atoms, 24 k-points): from 13 s (bands at 45 k-points) to 16 s (bands at 89 k-points) on 16 vCPUs, summing to 44 s.", "r²SCAN+SOC single point with band energies (44 atoms, 24 k-points, with a search for the band edges over many further k-points): 19 s on 16 vCPUs (AMD EPYC).", "Together these used 38 vCPU-minutes.", "Of these, the runs added for a study of the band edges with spin–orbit coupling (methods run: r²SCAN, r²SCAN+SOC) used 25 vCPU-minutes.", "A calculation may also rest on runs that weren't added for it."]}}